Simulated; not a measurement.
{"formula": "Sr2Pd3Sb2As", "space_group": "Immm", "property": "Mössbauer parameters", "of": {"nucleus": "121Sb"}, "method": {"name": "r²SCAN", "program": "dft", "known_error": "In our tests its isomer shifts missed 16 measured ones by 0.5 mm/s on average, and its quadrupole couplings missed 83 measured ones of various elements, three of them Sb's, by 10% in the median."}, "notes": ["The parameters are for atoms at rest. Velocities are for the γ ray of 37.13 keV. The coupling is eQVzz, for the ground level's tabulated quadrupole moment Q of −543 mb (Stone, IAEA, INDC(NDS)-0833, 2021). A site's number counts its element's sites in the structure's order.", "The isomer shift is against InSb, from the density at the nucleus by a straight line that is fitted to the measured shifts of 16 sites. In our tests that line put InSb itself at +0.47 mm/s, and not at zero. How well it ranks similar crystals hasn't been tested.", "Spin–orbit coupling is left out, which can move the gradients at and beside Sb. In our tests it moved some heavy elements' by next to nothing, and Bi's in Bi₂Se₃ by over half."], "structure": {"cell": {"a": 4.528, "b": 4.508, "c": 37.097}, "sites": [["Sr", "4i", 0, 0, 0.1746], ["Sr", "4j", 0.5, 0, 0.0733], ["Pd", "2a", 0, 0, 0], ["Pd", "2c", 0.5, 0.5, 0], ["Pd", "4j", 0.5, 0, 0.2508], ["Pd", "4j", 0.5, 0, 0.3876], ["Sb", "4i", 0, 0, 0.2876], ["Sb", "4j", 0.5, 0, 0.4587], ["As", "4i", 0, 0, 0.3613]], "relaxed_in": "r²SCAN", "starting_structure": "a calculated one, made by putting other elements into a structure from the Materials Project or the Crystallography Open Database and relaxing it with the learned potential PET-OMat"}, "values": {"sites": {"Sb1": {"isomer_shift_mm_per_s": 0.72, "quadrupole_coupling_mm_per_s": -9.79, "Vzz_1e21_V_per_m2": 22.3, "asymmetry": 0.1, "Vzz_axis": "along c (towards a neighbouring As)"}, "Sb2": {"isomer_shift_mm_per_s": 1.46, "quadrupole_coupling_mm_per_s": -5.16, "Vzz_1e21_V_per_m2": 11.8, "asymmetry": 0.17, "Vzz_axis": "along c (towards a neighbouring Pd)"}}, "mean_isomer_shift_mm_per_s": 1.09}, "ground_state": {"method": "r²SCAN", "program": "dft", "energy_above_hull_meV_per_atom": 1, "magnetic_order": "none"}, "notes_on_the_results": {"notes": ["By Löwdin's projections, Sb1's valence shell holds 1.52 s and 3.43 p electrons, of which the p orbital along the axis of Vzz holds 0.96 electrons, and the two across it 1.24 each on average; Sb2's valence shell holds 1.48 s and 3.58 p electrons, of which the p orbital along the axis of Vzz holds 1.08 electrons, and the two across it 1.25 each on average. These counts move charge from anions to cations, so they compare only between sites with like neighbours, and to about 0.03 electron. In our tests such counts followed large changes of a gradient, but not always those of about 10%. In a few test crystals an s electron was worth about −19 mm/s of shift, and a p electron +1."]}, "run_times": {"this_property": ["r²SCAN single point with electric field gradients, 2 runs (16 atoms): 21 s (256 k-points) and 50 s (512 k-points) on 16 vCPUs (AMD EPYC).", "r²SCAN single point (16 atoms, 256 k-points): 38 s on 16 vCPUs (AMD EPYC).", "Together these used 29 vCPU-minutes."]}}